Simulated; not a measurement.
{"formula": "NbPt14Zn", "space_group": "P4/mmm", "property": "relaxed structure and formation energy", "method": {"name": "r²SCAN", "program": "our DFT code", "known_error": "On alloys and other crystals with few anions or none in our tests, it missed measured formation enthalpies by 0.05 eV per atom and volumes by 1.5% on average. Its competing phases and elements may have used any of our builds. Put on one zero, their energies agreed within 0.13 meV per atom in nine of ten, but about one magnetic run in fifty ended in another state."}, "notes": ["A learned potential took the relaxation's first steps, and DFT finished it. No distortion of lower symmetry was looked for, except any that an order of spins or orbitals brings, so the crystal may be unstable against one.", "The values with spin–orbit coupling rest on a further run, with no atom moved. All the others leave it out. In our tests on six compounds, our DFT code and VASP differed by 0.01 eV per atom on average in the coupling's effect on the formation energy.", "The hull is built from a list of measured and predicted phases of these elements, in the same method. Most of those were relaxed by a learned potential and then loosely by DFT, which in a few left the potential's cell as it was.", "In our tests the cohesive energies of 22 transition metals missed by 0.4 eV per atom on average, and a compound carries its elements' errors in proportion.", "The states at the Fermi level are averaged over about 0.1 eV.", "A label such as Pt1 counts that element's sites, in the structure's order.", "The formation energy is relative to bcc Nb, fcc Pt and hcp Zn.", "Our list of phases has no other structure of this formula, so none was compared."], "structure": {"cell": {"a": 5.55, "c": 7.928}, "sites": [["Nb", "1a", 0, 0, 0], ["Pt", "1b", 0, 0, 0.5], ["Pt", "1d", 0.5, 0.5, 0.5], ["Pt", "2e", 0, 0.5, 0.5], ["Pt", "2f", 0, 0.5, 0], ["Pt", "8r", 0.25, 0.25, 0.2434], ["Zn", "1c", 0.5, 0.5, 0]], "relaxed_in": "r²SCAN", "before_relaxation": {"source": "a calculated one from the Alexandria database", "space_group": "P4/mmm", "cell": {"a": 5.632, "c": 7.883}, "sites": [["Nb", "1a", 0, 0, 0], ["Pt", "1b", 0, 0, 0.5], ["Pt", "1d", 0.5, 0.5, 0.5], ["Pt", "2e", 0, 0.5, 0.5], ["Pt", "2f", 0, 0.5, 0], ["Pt", "8r", 0.2497, 0.2497, 0.2446], ["Zn", "1c", 0.5, 0.5, 0]]}}, "values": {"formation_energy_eV_per_atom": -0.295, "energy_above_hull_meV_per_atom": 41, "cohesive_energy_eV_per_atom": 5.76, "band_gap_eV": 0.0, "states_at_fermi_level_per_eV_per_atom": 1.04, "unenhanced_sommerfeld_coefficient_mJ_per_K2_per_mol_of_atoms": 2.45, "density_g_per_cm3": 19.65, "volume_Å3_per_atom": 15.26, "magnetic_order": "none", "formation_energy_with_spin_orbit_eV_per_atom": -0.278, "band_gap_with_spin_orbit_eV": 0.0, "states_at_fermi_level_with_spin_orbit_per_eV_per_atom": 0.99, "dimensions_of_bonding": 3, "is_polar": false, "nearest_neighbours_Å": {"Nb–Pt": 2.75, "Pt–Pt": 2.75, "Pt–Zn": 2.75}, "neighbours": {"Nb": "12 Pt (8 at 2.75 and 4 at 2.77 Å) [cuboctahedron]", "Pt1, Pt2 and Pt3": "12 Pt at 2.77 to 2.83 Å [cuboctahedron]", "Pt4": "8 Pt at 2.75 Å, 2 Nb at 2.77 Å and 2 Zn at 2.77 Å [cuboctahedron]", "Pt5": "1 Nb at 2.75 Å, 10 Pt at 2.75 to 2.83 Å and 1 Zn at 2.75 Å [cuboctahedron]", "Zn": "12 Pt (8 at 2.75 and 4 at 2.77 Å) [cuboctahedron]"}, "shortest_distances_of_other_pairs_Å": {"Nb–Zn": 3.92}, "lowest_mixture_of_other_formulas": [{"formula": "NbPt8", "space_group": "I4/mmm", "share_of_atoms": 0.562, "formation_energy_eV_per_atom": -0.415, "structure_is_by_analogy": true}, {"formula": "Pt7Zn", "space_group": "Fm-3m", "share_of_atoms": 0.25, "formation_energy_eV_per_atom": -0.21, "structure_is_by_analogy": true}, {"formula": "Pt5Zn", "space_group": "Cmmm", "share_of_atoms": 0.188, "formation_energy_eV_per_atom": -0.267, "structure_is_from": "Alexandria"}], "energy_above_that_mixture_meV_per_atom": 41}, "notes_on_the_results": {"notes": ["No lower state came from starting with parallel or opposed spins."]}, "run_times": {"relaxation_and_ground_state": ["The learned potential PET-MAD, first guess at the structure, which DFT may not use (16 atoms): 9 s on 4 vCPUs (AMD EPYC).", "Our DFT code, r²SCAN single point, 17 runs (16 atoms): from 21 s (150 k-points, light settings) to 74 s (150 k-points, spin-polarised, light settings) on 4 vCPUs (Intel Xeon), summing to 11 min.", "Our DFT code, r²SCAN single point, 3 runs (16 atoms): from 18 s (150 k-points, spin-polarised, light settings) to 35 s (864 k-points) on 16 vCPUs (Intel Xeon), summing to 86 s.", "Our DFT code, r²SCAN relaxation, 2 runs (16 atoms, 4 steps): 12 s (150 k-points) and 26 s (864 k-points) on 16 vCPUs (Intel Xeon).", "Our DFT code, r²SCAN single point with band energies (16 atoms, 245 k-points, bands at 100 k-points): 31 s on 16 vCPUs (Intel Xeon).", "Our DFT code, r²SCAN single point with density of states (16 atoms, 72 k-points, 576-point k-mesh for the density of states): 14 s on 16 vCPUs (Intel Xeon).", "Our DFT code, r²SCAN+SOC single point with density of states (16 atoms, 72 k-points, 576-point k-mesh for the density of states): 54 s on 16 vCPUs (Intel Xeon).", "Together these used 1.8 vCPU-hours."]}}